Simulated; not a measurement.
{"formula": "W5N6", "space_group": "P6_3/mcm", "property": "relaxed structure and formation energy", "method": {"name": "r²SCAN", "program": "our DFT code", "known_error": "On compounds other than oxides and halides in our tests, it missed measured formation enthalpies by 0.06 eV per atom and volumes by 1.6% on average. Its competing phases and elements may have used any of our builds. Put on one zero, their energies agreed within 0.13 meV per atom in nine of ten, but about one magnetic run in fifty ended in another state."}, "notes": ["A learned potential took the relaxation's first steps, and DFT finished it. No distortion of lower symmetry was looked for, except any that an order of spins or orbitals brings, so the crystal may be unstable against one.", "The values with spin–orbit coupling rest on a further run, with no atom moved. All the others leave it out. In our tests on six compounds, our DFT code and VASP differed by 0.01 eV per atom on average in the coupling's effect on the formation energy.", "The hull is built from a list of measured and predicted phases of these elements, in the same method. Most of those were relaxed by a learned potential and then loosely by DFT, which in a few left the potential's cell as it was.", "In our tests the cohesive energies of 22 transition metals missed by 0.4 eV per atom on average, and a compound carries its elements' errors in proportion.", "The states at the Fermi level are averaged over about 0.1 eV.", "A label such as W1 counts that element's sites, in the structure's order.", "The formation energy is relative to bcc W and N₂ molecules.", "Our list of phases has no other structure of this formula, so none was compared."], "values": {"formation_energy_eV_per_atom": -0.508, "energy_above_hull_meV_per_atom": 10, "cohesive_energy_eV_per_atom": 6.74, "band_gap_eV": 0.0, "states_at_fermi_level_per_eV_per_atom": 0.07, "unenhanced_sommerfeld_coefficient_mJ_per_K2_per_mol_of_atoms": 0.16, "density_g_per_cm3": 14.41, "volume_Å3_per_atom": 10.51, "magnetic_order": "none", "formation_energy_with_spin_orbit_eV_per_atom": -0.482, "band_gap_with_spin_orbit_eV": 0.0, "states_at_fermi_level_with_spin_orbit_per_eV_per_atom": 0.07, "dimensions_of_bonding": 3, "is_polar": false, "nearest_neighbours_Å": {"W–N": 2.1}, "neighbours": {"W1": "6 N at 2.10 Å and 6 W at 2.82 Å [WN₆ trigonal prism]", "W2": "6 N at 2.10 Å and 8 W (2 at 2.81 and 6 at 2.82 Å) [WN₆ trigonal prism]", "W3": "6 N at 2.19 Å and 5 W (2 at 2.81 and 3 at 2.82 Å) [WN₆ octahedron, angles 80 to 100°]", "N": "5 W (3 at 2.10 and 2 at 2.19 Å)"}, "lowest_mixture_of_other_formulas": [{"formula": "WN", "space_group": "Pm-3m", "share_of_atoms": 0.545, "formation_energy_eV_per_atom": -0.481, "structure_is_from": "OQMD"}, {"formula": "W2N3", "space_group": "Cm", "share_of_atoms": 0.455, "formation_energy_eV_per_atom": -0.562, "structure_is_from": "the Materials Project"}], "energy_above_that_mixture_meV_per_atom": 10}, "structure": {"cell": {"a": 4.876, "c": 11.231}, "sites": [["W", "2a", 0, 0, 0.25], ["W", "4c", "1/3", "2/3", 0.25], ["W", "4d", "1/3", "2/3", 0], ["N", "12k", 0.3331, 0, 0.1311]], "relaxed_in": "r²SCAN", "before_relaxation": {"source": "a calculated one from the Open Quantum Materials Database", "space_group": "P6_3/mcm", "cell": {"a": 4.898, "c": 11.268}, "sites": [["W", "2a", 0, 0, 0.25], ["W", "4c", "1/3", "2/3", 0.25], ["W", "4d", "1/3", "2/3", 0], ["N", "12k", 0.3326, 0, 0.1302]]}}, "notes_on_the_results": {"notes": ["Through its 6 N, W1 shares edges with 6 W, and corners with 12 W (W–N–W 135°). Through its 6 N, W2 shares faces with 2 W, edges with 6 W, and corners with 6 W (W–N–W 135°). Through its 6 N, W3 shares faces with 2 W, edges with 3 W, and corners with 12 W (W–N–W 135°).", "The relaxed crystal is itself among the listed phases, one from OQMD.", "No lower state came from starting with parallel spins.", "Its electrons could fill whole bands, but these overlap the next by at least 0.80 eV."]}, "run_times": {"relaxation_and_ground_state": ["The learned potential PET-MAD, first guess at the structure, which DFT may not use (22 atoms): 10 s on 4 vCPUs (Intel Xeon).", "Our DFT code, r²SCAN single point, 4 runs (22 atoms): from 6 s (196 k-points, light settings) to 28 s (500 k-points) on 4 vCPUs, summing to 76 s.", "Our DFT code, r²SCAN single point (22 atoms, 196 k-points, spin-polarised, light settings): 6 s on 16 vCPUs (AMD EPYC).", "Our DFT code, r²SCAN relaxation (22 atoms, 256 k-points, 5 steps): 54 s on 4 vCPUs (AMD EPYC 7R43).", "Our DFT code, r²SCAN single point with band energies (22 atoms, 256 k-points, bands at 104 k-points): 38 s on 4 vCPUs (Intel Xeon Platinum 8488C).", "Our DFT code, r²SCAN single point with density of states (22 atoms, 108 k-points, 864-point k-mesh for the density of states): 16 s on 4 vCPUs (AMD EPYC 9R45).", "Our DFT code, r²SCAN+SOC single point with density of states (22 atoms, 108 k-points, 864-point k-mesh for the density of states): 20 s on 16 vCPUs (AMD EPYC).", "Together these used 20 vCPU-minutes."]}}